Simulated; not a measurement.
{"property": "capture of carriers at a defect's level", "host": "α-Al₂O₃", "formula": "Al2O3", "space_group": "R-3c", "defect": "Cl on a site of O next to Hf on a site of Al", "symbol": "Cl_O–Hf_Al", "level": "(+2/+1)", "series": ["Capture at the levels of Cl_O–Hf_Al in α-Al₂O₃", "Capture at the (+2/+1) level of Cl_O in α-Al₂O₃, alone and with a neighbouring defect", "Capture at the (+2/+1) level of Hf_Al in α-Al₂O₃, alone and with a neighbouring defect"], "method": "Every value is calculated by DFT, and not measured, in our plane-wave PAW DFT code. Each is under its method's name: the screened hybrid HSE06; DD-r²SCAN, which is r²SCAN with a share of 1/ε∞ = 0.322 of unscreened exact exchange; the middle-range hybrid HISS; or plain r²SCAN, whose gap is too narrow. The cell has 190 sites, on r²SCAN's lattice, with one mean-value k-point and smooth cutoffs centred on 510 eV (HSE06 and HISS) and 540 eV (DD-r²SCAN and r²SCAN). Each charge's start came from a search of many sites, shapes and spins in r²SCAN and HSE06, on an earlier build. HSE06 relaxed those starts. To find two states that a downhill path joins, one charge's structure is then given the other charge and relaxed. Each method relaxed both states at those spins, and followed each along the line through the minima, with closed shells kept unpolarised. Lower electronic states were searched for at both minima's structures, and not at the other points. The points take a looser SCF tolerance than the default, which moved a test's energy by under 0.2 meV. Where the carrier leaves its orbital on the defect, the difference of the two curves is extended as a straight line. Levels have Kumagai and Oba's correction (Phys. Rev. B 89, 195205), and count from that method's own band edges. The ions beyond the cell are added, as a second vibration that a point charge displaces, to the relaxation energies, Huang–Rhys factors, light, barriers and cross-sections. Cross-sections follow Alkauskas, Yan and Van de Walle (Phys. Rev. B 90, 075202), on each method's anharmonic curves. All take HSE06's electron–phonon coupling with the bands within 26 meV of the edge, uncorrected for the cell's charge, and a point charge's Sommerfeld factor at HSE06's harmonic mean mass. That analysis is by our own code. There is no spin–orbit coupling, dispersion term, vibrational entropy or narrowing of the gap by vibrations.", "lab_check": {"result": "This kind missed most of the marks that were set before it was compared with measurements. Only its levels passed. The figures are HSE06's, mostly for Si, Ge and GaN, and no gate oxide or silicon nitride was checked.", "levels": "Passed in HSE06 and DD-r²SCAN, and missed in the other two. 55 of 57 were found, and missed by 0.13 eV on average (10% of the gap), and by up to 0.67. DD-r²SCAN's missed by 0.13, HISS's by 0.18 and r²SCAN's by 0.28. Differences within a host missed by 0.14 eV, which is 90% of their mean size, though those over 0.2 eV had the right sign in 93% of pairs. The only three in oxides (Ga₂O₃ and ZnO) were all about 0.4 eV too shallow (34 to 71% of their depth). HSE06's gaps of GaN and AlN are 8% too narrow, and the other hybrids' 5 to 16% too wide. Oxides' gaps may be further off.", "relaxation_energies": "Missed. 20 were too large by 0.17 eV on average (53% of the measured mean), as an offset and not a factor, and the other hybrids' were larger still. In GaN about 0.07 eV of that comes from how the measured ones are defined. Changes within a host were good to 28%, and those over 0.1 eV had the right sign in 96% of pairs. Ten phonon energies were 37% too low, largely as they leave out the ions beyond the cell.", "light": "Missed. All 16 energies were too low, by 0.45 eV on average (17%; DD-r²SCAN's missed by 12% and HISS's by 11%) and by up to 1.3 in ZnO, though changes over 0.2 eV within a host all had the right sign. Ten widths in GaN were within 11% on average, but their order was unreliable.", "cross_sections": "Missed badly. 30 of 44 got a value. The 16 that release under three times their relaxation energy were off by a median factor of 10, and by up to 10⁵. The other 14 were off by a median factor of about 6,000, and by up to 10¹⁰ or more, nearly all too low, as were all 7 at attractive centres.", "barriers": "Missed. The cross-sections' own had a value for only 11, which missed by 0.02 eV on average, or as much as their size. Of the 16 classical barriers on the curves, 8 were under 0.1 eV, and the rest were 0.12 to 2.3 eV. So a high barrier or a small cross-section here doesn't show that the real capture is slow."}, "known_error": "A random sample, of 69 levels of 25 defects, was repeated in HSE06 in a cell about twice as large, at one k-point. In gaps over 2 eV the levels moved by 0.3% of the gap on average, the relaxation energies by 1.5% of their mean and the barriers by 5% of theirs. In narrower gaps those were 1.3%, 7% and 27%, the last mostly in a few cases. Cross-sections typically moved under twofold, but at worst by over 10⁵ (in Ge). By the later, fuller set of those repeats, about one in nine distances between the minima, and one in seven Huang–Rhys factors, moved by 10% or more. Searching 26 crossings in all coordinates changed their barriers by about 20% of their mean, and lowered 5 by over 0.1 eV. In a small cell, VASP's HSE06 repeated 172 sums of the two relaxation energies to 0.3% of their mean in the wider gaps, and to 0.5% in the narrower. In one more it ended in another electronic state, and was 55% higher. A barrier that rests on an extended curve is rough. Searching 61 defects again, with three times the random moves, found a lower state at 7 of their 183 stable charges (4%).", "definitions": "Q is the mass-weighted distance along the straight line from the higher charge's minimum (x = 0) to the lower's (x = 1). A charge's relaxation energy is its energy at the other's structure above its own minimum. Its phonon energy is from the cell's curvature along Q about that minimum, and its Huang–Rhys factor counts the phonons in its relaxation. A barrier on the curves is the least classical energy at which the two states meet, with the carrier at its band's edge. Tunnelling or a crossing off the line can make a real activation energy far lower, and a repulsive centre's field adds to it. Marcus's is (released − λ)²/4λ, for the mean relaxation energy λ, where the two are within twofold. A capture is inverted if it releases more than the final charge's relaxation energy. Light's energies are vertical ones, between the level and that band's edge. They're given where they lie in the gap and both charges keep the carrier on the defect, and don't show that it glows. A width is at half height, for a Gaussian. It takes one vibration along the line for all those in the cell, and so is narrower than they would give wherever soft and stiff ones both take part. A cross-section is for direct capture by many phonons alone, into one final structure, and is the coefficient over √(3kT/m), with the density-of-states mass. It leaves out capture through excited or hydrogen-like states, other vibrations, Auger capture and light, so a real one can be far larger. The carrier is taken to be in its band, though many oxides trap holes by themselves. A host's atom between the sites, with an empty site beside it, has sometimes just swung aside by about 1 Å, with its bonds whole. A small v is a vacancy.", "notes_with_values_in_HSE06_unless_they_name_another_method": ["Some of these results are doubtful; see the notes after them."], "band_gap_eV": {"HSE06": 8.11, "DD-r²SCAN": 10.15, "HISS": 9.45, "r²SCAN": 7.15}, "level_above_valence_band_eV": {"HSE06": 6.03, "DD-r²SCAN": 7.03, "HISS": 6.65, "r²SCAN": 5.25}, "distance_between_the_minima_u½Å": {"HSE06": 1.59, "DD-r²SCAN": 1.55, "HISS": 1.57, "r²SCAN": 1.53}, "longest_move_of_an_atom_Å": {"HSE06": 0.1, "DD-r²SCAN": 0.1, "HISS": 0.1, "r²SCAN": 0.1}, "part_of_each_relaxation_energy_from_ions_beyond_the_cell_eV": 0.39, "states": [{"charge": 2, "net_spin_μB": 0, "structure_in_HSE06": "One Cl lies on a 4-fold site of O, with 3 Al at 2.15 to 2.27 Å, 1 Hf at 2.43 Å and 8 O at 2.64 to 2.78 Å. One Hf lies 0.31 Å from a 6-fold site of Al, with 5 O at 1.91 to 2.19 Å and 1 Cl at 2.43 Å. Those two atoms are 2.43 Å apart. Only an atom's twelve nearest neighbours are counted, and others may be as near as the last.", "relaxation_energy_eV": {"HSE06": 1.14, "DD-r²SCAN": 1.19, "HISS": 1.19, "r²SCAN": 1.11}, "phonon_energy_meV": {"HSE06": 51, "DD-r²SCAN": 54, "HISS": 53, "r²SCAN": 52}, "Huang_Rhys_factor": {"HSE06": 18.0, "DD-r²SCAN": 19.0, "HISS": 19.0, "r²SCAN": 18.0}}, {"charge": 1, "net_spin_μB": 1, "structure_in_HSE06": "One Cl lies on a 4-fold site of O, with 3 Al at 2.13 to 2.27 Å, 1 Hf at 2.37 Å and 6 O at 2.64 to 2.74 Å. One Hf lies on a 6-fold site of Al, with 5 O at 2.00 to 2.23 Å and 1 Cl at 2.37 Å. Those two atoms are 2.37 Å apart.", "relaxation_energy_eV": {"HSE06": 1.16, "DD-r²SCAN": 1.22, "HISS": 1.23, "r²SCAN": 1.1}, "phonon_energy_meV": {"HSE06": 51, "DD-r²SCAN": 54, "HISS": 53, "r²SCAN": 52}, "Huang_Rhys_factor": {"HSE06": 19.0, "DD-r²SCAN": 19.0, "HISS": 19.0, "r²SCAN": 17.0}}], "electron_capture": {"reaction": "Cl_O–Hf_Al(+2) + e⁻ → Cl_O–Hf_Al(+1)", "centre": "attractive", "energy_released_eV": {"HSE06": 2.09, "DD-r²SCAN": 3.11, "HISS": 2.79, "r²SCAN": 1.9}, "barrier_rests_on_an_extended_curve_in": "HSE06, DD-r²SCAN and HISS", "Marcus's_barrier_eV": {"HSE06": 0.19, "DD-r²SCAN": 0.75, "HISS": 0.52, "r²SCAN": 0.14}, "emitted_light_eV": {"HSE06": 0.92, "DD-r²SCAN": 1.9, "HISS": 1.56, "r²SCAN": 0.8}, "its_width_at_0_K_eV": {"HSE06": 0.66, "HISS": 0.69, "r²SCAN": 0.63}, "absorbed_light_that_frees_the_carrier_eV": {"HSE06": 3.23, "DD-r²SCAN": 4.31, "HISS": 3.99, "r²SCAN": 3.01}, "doubts_on_the_cross_section": "An attractive centre often captures much faster through its hydrogen-like states.", "direct_multiphonon_cross_section_at_300_K_cm²": {"HSE06": 1.6e-16, "DD-r²SCAN": 2.9e-20, "HISS": 7.8e-19, "r²SCAN": 2.5e-16}, "its_range_among_the_hybrids_in_decades": 3.7, "in_HSE06": {"coupling_eV_per_u½Å": 0.01, "coupling_taken_at": "Cl_O–Hf_Al(+1)", "Sommerfeld_factor_at_300_K": 20.0, "coefficient_at_300_K_cm³_per_s": 2.9e-09, "cross_section_cm²": {"150 K": 2.1e-16, "450 K": 1.7e-16}, "its_activation_energy_near_300_K_eV": 0.0}}, "hole_capture": {"reaction": "Cl_O–Hf_Al(+1) + h⁺ → Cl_O–Hf_Al(+2)", "centre": "repulsive", "energy_released_eV": {"HSE06": 6.03, "DD-r²SCAN": 7.03, "HISS": 6.65, "r²SCAN": 5.25}, "barrier_on_the_curves_eV": {"HSE06": "over 2.5", "DD-r²SCAN": "over 2.5", "HISS": "over 2.5", "r²SCAN": "over 2.5"}, "Marcus's_barrier_eV": {"HSE06": "over 2.5", "DD-r²SCAN": "over 2.5", "HISS": "over 2.5", "r²SCAN": "over 2.5"}, "emitted_light_eV": {"HSE06": 4.89, "DD-r²SCAN": 5.84, "HISS": 5.46, "r²SCAN": 4.14}, "its_width_at_0_K_eV": {"HSE06": 0.66, "DD-r²SCAN": 0.68, "HISS": 0.68, "r²SCAN": 0.66}, "absorbed_light_that_frees_the_carrier_eV": {"HSE06": 7.19, "DD-r²SCAN": 8.25, "HISS": 7.88, "r²SCAN": 6.36}, "doubts_on_the_cross_section": "In HSE06 the capture releases over three times its relaxation energy, where one vibration gives far too little, and other routes usually take over.", "direct_multiphonon_cross_section_at_300_K_cm²": {"HSE06": "under 1e-24", "DD-r²SCAN": "under 1e-24", "HISS": "under 1e-24", "r²SCAN": "under 1e-24"}, "in_HSE06": {"coupling_eV_per_u½Å": 0.011, "coupling_taken_at": "Cl_O–Hf_Al(+2)", "Sommerfeld_factor_at_300_K": 0.0013}}, "agreement_between_methods": {"the_level_lies": {"in the gap's upper half": "HSE06, DD-r²SCAN, HISS and r²SCAN"}, "the_lower_barrier_on_the_curves_is": {"the electron's": "HSE06, DD-r²SCAN, HISS and r²SCAN"}, "the_electron's_capture_is": {"inverted": "HSE06, DD-r²SCAN, HISS and r²SCAN"}, "the_hole's_capture_is": {"inverted": "HSE06, DD-r²SCAN, HISS and r²SCAN"}, "range_of_λ_among_the_hybrids_as_percent_of_its_mean": 5}, "atoms_in_HSE06": {"orbital_that_takes_the_carrier": "By Löwdin's projections at x = 0.5 and one k-point, which can make like atoms differ, it has 78% on Hf1 (mostly d), and 0% on the half of the atoms that is furthest from the defect.", "bonds_and_near_distances_that_change_most_Å_from_+2_to_+1": ["O1–Hf1 1.909 → 2.012", "O2–Hf1 1.982 → 2.078", "O2–Al5 1.974 → 1.888", "Al4–O1 2.037 → 1.959", "Cl1–Hf1 2.433 → 2.369", "O4–Hf1 2.119 → 2.181"], "columns": "atom | place at x = 0, in Å from the defect's middle | move to x = 1, in Å | moments at x = 0 and 1, in μB | Bader charges likewise", "nearest_atoms": ["Cl1 | -0.45 -0.77 0.83 | -0.01 0.00 0.01 | 0.00 0.07 | -0.86 -0.92", "Hf1 | 0.45 0.77 -0.83 | 0.01 -0.08 0.04 | 0.00 0.63 | 2.70 2.20", "O1 | 1.37 2.32 -1.44 | 0.04 0.02 0.02 | 0.00 0.05 | -1.56 -1.65", "O2 | -1.45 0.76 -1.40 | -0.07 0.05 -0.04 | 0.00 0.05 | -1.59 -1.65", "O3 | 1.15 -0.98 -1.45 | 0.01 -0.06 -0.04 | 0.00 0.01 | -1.59 -1.62", "O4 | 1.82 0.73 0.78 | 0.06 0.04 0.07 | 0.00 0.03 | -1.61 -1.65", "Al1 | -2.37 -0.72 1.78 | 0.00 0.00 -0.01 | 0.00 0.01 | 2.57 2.57", "Al2 | 0.45 -2.42 -0.23 | 0.00 0.02 -0.01 | 0.00 0.01 | 2.58 2.58", "O5 | -0.41 1.94 0.81 | 0.00 0.01 0.02 | 0.00 0.00 | -1.63 -1.65", "Al3 | 0.34 0.80 2.27 | 0.02 0.01 -0.03 | 0.00 0.01 | 2.58 2.58", "Al4 | 2.83 2.14 -0.03 | -0.04 -0.01 -0.01 | 0.00 0.01 | 2.59 2.59", "Al5 | -2.09 2.06 -2.73 | 0.01 0.00 0.00 | 0.00 0.01 | 2.59 2.59"]}, "curves_in_HSE06": {"columns": "x | Q in u½Å | the cell's energy in eV above its own minimum, of Cl_O–Hf_Al(+2) | of Cl_O–Hf_Al(+1). Brackets mark a point that the curve leaves out, as one charge's electrons are changing their state there or before it, and a dash one that wasn't obtained.", "points": ["-1.78 | -2.82 | 2.609 | –", "-1.32 | -2.09 | 1.408 | –", "-0.87 | -1.39 | 0.607 | –", "-0.43 | -0.68 | 0.145 | (1.454)", "0.00 | 0.00 | 0.000 | 0.768", "0.25 | 0.40 | 0.048 | 0.437", "0.50 | 0.79 | 0.190 | 0.194", "0.75 | 1.19 | 0.423 | 0.048", "1.00 | 1.59 | 0.746 | 0.000", "1.42 | 2.26 | 1.494 | 0.139", "1.88 | 2.99 | 2.578 | 0.598", "2.36 | 3.74 | 3.977 | 1.397", "2.86 | 4.53 | 5.763 | 2.597"]}, "host_crystal": {"primitive_cell_Å": ["-4.7596 0.0000 0.0000", "2.3798 -4.1219 0.0000", "-2.3798 1.3740 4.3321"], "supercell_matrix": [[-2, -3, -1], [0, 2, -1], [3, 0, -1]], "nearest_image_Å": 12.7, "means_over_directions_in_r²SCAN": {"optical_permittivity": 3.1, "static_permittivity": 10.1, "mean_longitudinal_optical_phonon_meV": 108}, "masses_of_one_band_and_valley_in_HSE06": {"electron": {"density_of_states": 0.38, "harmonic_mean": 0.38}, "hole": {"density_of_states": 2.1, "harmonic_mean": 0.9}}}, "notes_on_the_results": {"notes_with_values_in_HSE06_unless_they_name_another_method": ["In the search for starts this pair at +2 lay above its separated parts at every Fermi level, so there it isn't bound, and would last only while they can't move.", "In DD-r²SCAN the carrier changes its orbital on the defect between the minima. The curves keep to one orbital, so barriers beyond that change are less sure."]}, "run_times": ["HSE06 relaxation and search for lower electronic states in our DFT code, 3 runs (190 atoms): 19 to 30 s each on one H100.", "HSE06 in our DFT code: both charges' relaxations, the points of both curves, and the searches for lower electronic states (190 atoms): 198 s on one H100.", "HSE06 relaxation of the perfect supercell, and band edges in the primitive cell, in our DFT code (190 atoms): 22 s on one H200.", "HSE06 electron–phonon couplings with the band edges in our DFT code (190 atoms): 112 s on one H100.", "DD-r²SCAN in our DFT code: both charges' relaxations, the points of both curves, and the searches for lower electronic states (190 atoms): 264 s on one H100.", "DD-r²SCAN relaxation of the perfect supercell, and band edges in the primitive cell, in our DFT code (190 atoms): 14 s on one H200.", "HISS in our DFT code: both charges' relaxations, the points of both curves, and the searches for lower electronic states (190 atoms): 246 s on one H100.", "HISS relaxation of the perfect supercell, and band edges in the primitive cell, in our DFT code (190 atoms): 28 s on one H200.", "r²SCAN in our DFT code: both charges' relaxations, the points of both curves, and the searches for lower electronic states (190 atoms): 658 s on 32 vCPUs (AMD EPYC 9755).", "r²SCAN relaxation of the perfect supercell, and band edges in the primitive cell, in our DFT code (190 atoms): 12 s on 32 vCPUs (AMD EPYC)."]}